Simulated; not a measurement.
{"reaction": "Rh(acac)(C2H4)2 → Rh(C2H4)2 + acac", "what": "Loss of acac from (acetylacetonato)bis(ethylene)rhodium as a radical, in the gas", "ligands": {"acac": "acetylacetonato", "C2H4": "ethylene"}, "about": "Each species is calculated as one uncharged molecule in vacuum, in its lowest form found, whatever its form in a real solid, liquid or vapour. Molecules are chosen to fill series, and some have never been made.", "series": ["Loss of acac from M(acac)(C2H4)2 as a radical, in the gas", "Loss of X from Rh(C2H4)2X as a radical, in the gas"], "method": {"program": "The DFT code, in Gaussian basis sets, with all electrons and scalar relativity (X2C).", "structures": "Shapes, conformers and spins were searched with the learned potential OrbMol-v2. The lowest few of each spin were then relaxed in PBE0-D3(BJ), which also gave the harmonic vibrations. That used x2c-TZVPPall on C and H, and the energies' basis on other atoms.", "energies": "Single points on those structures, each with a search for lower electronic states, in x2c-TZVPPall (quadruple zeta from K on) with added diffuse functions, and with no counterpoise correction. Open shells are unrestricted, and so is a singlet where that lowers it. Each species has the spin that is lowest in ωB97M-V, which is the main method. ωB97M(2) is a double hybrid. Its second-order term can fail badly for a partly filled d shell, above all in the first row.", "CCSD(T)": "On restricted Hartree–Fock orbitals, in x2c-TZVPPall, plus MP2's change on going to x2c-QZVPPall with added diffuse functions. Hf to Hg instead have cc-pwCVTZ-PP and cc-pwCVQZ-PP, with core potentials. The valence is correlated, with any shells just under it, and the rest is frozen. It isn't extrapolated to a complete basis.", "thermal_terms": "An ideal gas at 1 bar, of rigid rotors with PBE0-D3(BJ)'s unscaled harmonic vibrations. The entropy of modes under about 100 cm⁻¹ is damped by Grimme's formula. Only one conformer counts, so entropies and free energies of floppy molecules are rough. All the methods share these terms, and the spin–orbit shift.", "charges_and_bond_orders": "Intrinsic charges and spin populations come from the DFT code's own form of intrinsic atomic orbitals, and bond orders are Wiberg–Mayer indices in similar orbitals.", "spin_orbit_coupling": "Its shift is that of self-consistent two-component PBE0, in a triple-zeta basis with spin–orbit core potentials on heavy atoms. A light degenerate radical has its first-order lowering instead, and a free F, Cl or Br atom has its hydride's shift plus that lowering (an atom's from the DFT code's built-in PBE atom)."}, "check_against_measurements": "This reaction counts as unchecked, as the check had too few cases like it. On 30 measured transition metals' bond enthalpies (nearly all to F, Cl or methyl, and none of them to Zr or Hf), ωB97M-V is off by a mean of 18 kJ/mol (4.8%), and passes the marks that were set beforehand.", "check_of_the_search": "Of 139 random reactions that were searched again, with 2.5 times the effort and other random starts, 0 of 263 species and 2 of 32 saddles came out over 4 kJ/mol lower. The largest fall in a barrier was 41 kJ/mol (13%). The reaction enthalpies moved by a mean of 0.1 kJ/mol (0.04%). That leaves out 1 whose repeat hadn't ended.", "doubts": ["Some of these results are doubtful; see the notes after them."], "products_less_reactants": {"enthalpy_at_298_K_kJ_per_mol": {"ωB97M-V": 351.1, "PBE0-D3(BJ)": 351.1, "r²SCAN-D4": 374.9, "ωB97M(2)": 390.9, "CCSD(T)": 381.3}, "agreement": "The 5 values agree on its sign. They span 40 kJ/mol, or 11% of ωB97M-V's.", "its_parts_kJ_per_mol": {"ωB97M-V electronic energy": 370.3, "spin–orbit shift": -2.1, "PBE0-D3(BJ) zero-point energy": -21.0, "heating to 298 K": 4.0}, "PBE0-D3(BJ)_entropy_at_298_K_J_per_mol_K": 225, "ωB97M-V_Gibbs_energy_at_1_bar_kJ_per_mol": {"298 K": 284, "500 K": 238, "700 K": 192}, "D3(BJ)_dispersion's_part_of_PBE0's_value_kJ_per_mol": 20.8}, "the_broken_bond_in_PBE0-D3(BJ)": {"ligand": "acac", "binds": "by 2 of its 2 possible donor atoms", "distances_Å": {"Rh–O": [2.037, 2.037]}, "sum_of_those_bonds'_orders": 0.69, "ligand's_intrinsic_charge_e": -0.51, "ligand's_Bader_charge_e": -0.61, "electronic_energy_to_part_the_unrelaxed_fragments_kJ_per_mol": 485, "their_relaxation_afterwards_kJ_per_mol": {"the rest": -56, "the ligand": -59}}, "ceilings_on_the_rate": {"method": "A rough ceiling, as no path was searched: the equilibrium constant, times the rate at which the two products would rejoin if every collision of hard spheres 5 Å across did so, and at most kT/h. A barrier to rejoining, a change of spin or the need to line up makes the real rate lower, perhaps by powers of ten. It's the forward rate alone, in the high-pressure limit, so a small molecule at a reactor's pressure can be far slower, and a surface far faster. The rates aren't checked against measurements, and an error of 10 kJ/mol changes one 8-fold at 300 °C. The methods share their entropies, whose error can be tenfold too, and isn't in the spread.", "200 °C": {"log10_of_the_rate_per_s": {"ωB97M-V": -17.3, "PBE0-D3(BJ)": -17.3, "r²SCAN-D4": -19.9, "ωB97M(2)": -21.7, "CCSD(T)": -20.6}, "spread_across_methods_in_powers_of_ten": 4.4, "in_ωB97M-V": {"set_by": "the products' parting", "ΔH_kJ_per_mol": 351, "log10_of_the_prefactor_of_exp(−ΔH/RT)_per_s": 21.5}}, "300 °C": {"log10_of_the_rate_per_s": {"ωB97M-V": -10.5, "PBE0-D3(BJ)": -10.5, "r²SCAN-D4": -12.7, "ωB97M(2)": -14.1, "CCSD(T)": -13.3}, "spread_across_methods_in_powers_of_ten": 3.6, "in_ωB97M-V": {"set_by": "the products' parting", "ΔH_kJ_per_mol": 350, "log10_of_the_prefactor_of_exp(−ΔH/RT)_per_s": 21.4}}, "400 °C": {"log10_of_the_rate_per_s": {"ωB97M-V": -5.8, "PBE0-D3(BJ)": -5.8, "r²SCAN-D4": -7.6, "ωB97M(2)": -8.9, "CCSD(T)": -8.1}, "spread_across_methods_in_powers_of_ten": 3.1, "in_ωB97M-V": {"set_by": "the products' parting", "ΔH_kJ_per_mol": 350, "log10_of_the_prefactor_of_exp(−ΔH/RT)_per_s": 21.4}}}, "species": [{"species": "Rh(acac)(C2H4)2", "name": "(acetylacetonato)bis(ethylene)rhodium", "formula": "C9H15O2Rh", "spin": "singlet", "spins_tried": ["singlet", "triplet"], "starts_relaxed": {"by the learned potential": 38, "by DFT, until clearly higher": 4}, "in_PBE0-D3(BJ)": {"bonds_to_the_centre": [{"ligand": "acac", "count": 1, "binds": "by 2 of its 2 possible donor atoms", "distances_Å": {"Rh–O": [2.037, 2.037]}, "sum_of_those_bonds'_orders": 0.69, "ligand's_intrinsic_charge_e": -0.51}, {"ligand": "C2H4", "count": 2, "binds": "by 2 of its 2 possible donor atoms", "distances_Å": {"Rh–C": [2.101, 2.102]}, "sum_of_those_bonds'_orders": 1.1, "ligand's_intrinsic_charge_e": -0.1}], "angles_degrees": {"C2H4–Rh–C2H4": [97], "C2H4–Rh–O": [86, 177], "O–Rh–O": [91]}, "centre's_charge_e": {"intrinsic": 0.7, "Bader": 0.72}, "dipole_moment_D": 1.6, "highest_filled_level_eV": -5.96, "orbital_gap_eV": 4.79, "zero_point_energy_kJ_per_mol": 585.3, "entropy_at_298_K_J_per_mol_K": 488, "strongest_harmonic_infrared_bands_[cm⁻¹,km/mol]": [[1446, 144], [1472, 95], [1501, 61], [1576, 354], [1644, 548]], "atoms_Å": "Rh 0.000 0.000 0.000; C 1.561 2.600 3.061; C 1.488 1.458 2.091; O 0.424 1.411 1.406; C 2.561 0.566 2.016; C 2.656 -0.541 1.169; C 3.891 -1.391 1.221; O 1.786 -0.921 0.331; H 0.701 2.555 3.732; H 1.489 3.540 2.510; H 2.478 2.594 3.646; H 3.397 0.750 2.675; H 4.365 -1.393 0.238; H 4.606 -1.044 1.965; H 3.608 -2.421 1.443; C -1.421 1.360 -0.740; C -2.009 0.566 0.238; H -1.052 2.349 -0.489; H -1.645 1.203 -1.788; H -2.701 -0.224 -0.031; H -2.100 0.932 1.255; C -0.025 -1.017 -1.838; C -0.619 -1.813 -0.864; H -0.628 -0.513 -2.584; H 1.013 -1.174 -2.111; H -0.045 -2.593 -0.375; H -1.694 -1.943 -0.835"}}, {"species": "Rh(C2H4)2", "name": "bis(ethylene)rhodium", "formula": "C4H8Rh", "spin": "doublet", "⟨S²⟩_in_ωB97M-V": 0.753, "starts_relaxed": {"by the learned potential": 32, "by DFT, until clearly higher": 3}, "in_PBE0-D3(BJ)": {"bonds_to_the_centre": [{"ligand": "C2H4", "count": 2, "binds": "by 2 of its 2 possible donor atoms", "distances_Å": {"Rh–C": [2.12, 2.123]}, "sum_of_those_bonds'_orders": 1.06, "ligand's_intrinsic_charge_e": -0.19}], "angles_degrees": {"C2H4–Rh–C2H4": [179]}, "centre's_charge_e": {"intrinsic": 0.38, "Bader": 0.32}, "centre's_intrinsic_spin_population": 0.98, "dipole_moment_D": 0.01, "highest_filled_level_eV": -5.44, "orbital_gap_eV": 3.18, "zero_point_energy_kJ_per_mol": 278.6, "entropy_at_298_K_J_per_mol_K": 340, "strongest_harmonic_infrared_bands_[cm⁻¹,km/mol]": [[394, 59], [947, 22], [1260, 86], [1540, 18], [3116, 16]], "atoms_Å": "Rh 0.000 0.000 0.000; C -0.716 1.284 1.532; C 0.011 0.250 2.105; H -1.801 1.257 1.521; H -0.268 2.264 1.394; H -0.496 -0.601 2.551; H 1.037 0.406 2.424; C -0.213 -1.165 -1.759; C 0.945 -0.405 -1.855; H -0.166 -2.213 -1.478; H -1.121 -0.856 -2.270; H 0.959 0.508 -2.441; H 1.915 -0.848 -1.650"}}, {"species": "acac", "name": "the neutral radical of the acetylacetonato ligand", "formula": "C5H7O2", "smiles": "CC(=O)C=C(C)[O]", "spin": "doublet", "⟨S²⟩_in_ωB97M-V": 0.77}], "notes_on_the_results": {"doubts": ["ωB97M-V's reaction energy is 30 kJ/mol below CCSD(T)'s 400 (both electronic), so the main value is unsure."]}, "run_times": ["search over shapes, conformers and spins, with the learned potential OrbMol-v2, 3 runs (13 to 27 atoms): 47 to 225 s each on 4 vCPUs (AMD EPYC, Intel Xeon).", "PBE0-D3(BJ) relaxations and vibrations, in the DFT code (27 atoms): 443 s on 16 vCPUs (AMD EPYC).", "single points in four functionals, with PBE0's charges and bond orders, in the DFT code (27 atoms): 450 s on 16 vCPUs (AMD EPYC).", "PBE0-D3(BJ) relaxations and vibrations, in the DFT code, 2 runs (13 to 14 atoms): 62 to 431 s each on 4 vCPUs (AMD EPYC).", "single points in four functionals, with PBE0's charges and bond orders, in the DFT code, 2 runs (13 to 14 atoms): 60 to 323 s each on 4 vCPUs (AMD EPYC).", "PBE0 single points without and with spin–orbit coupling, in the DFT code (27 atoms): 37 s on 8 vCPUs (AMD EPYC).", "CCSD(T) in a triple-zeta basis, and MP2 in a quadruple-zeta one, in the DFT code (27 atoms): 69 s on one H200.", "PBE0 single points without and with spin–orbit coupling, in the DFT code, 2 runs (13 to 14 atoms): 83 to 97 s each on 4 vCPUs (AMD EPYC).", "CCSD(T) in a triple-zeta basis, and MP2 in a quadruple-zeta one, in the DFT code, 2 runs (13 to 14 atoms): 330 to 677 s each on 16 vCPUs (AMD EPYC).", "PBE0-D3(BJ) single points of the two unrelaxed fragments, in the DFT code (13 atoms): 13 s on 8 vCPUs (AMD EPYC)."]}